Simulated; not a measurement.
{"formula": "Cs2ThBr8", "space_group": "C2/m", "property": "spin–orbit splittings at the band edges", "method": {"name": "r²SCAN with spin–orbit coupling", "program": "dft", "known_error": "In our tests on 11 semiconductors with no atom heavier than tellurium, r²SCAN's split-off energies were typically 5% under the measured ones (in Carrier and Wei, arXiv:cond-mat/0403409), while its gaps are usually too narrow, and its spin splittings have had only one test against measurement (Sakano et al., arXiv:1205.3005)."}, "notes": ["The bands, and so the gap, were made self-consistent with spin–orbit coupling, with no atom moved.", "The crystal has an inversion, which with time reversal keeps every level twofold, so no band's spins are split.", "Coordinates of k are in the reciprocal axes of the conventional cell.", "The remaining notes are on the crystal's structure and ground state.", "The gap of a halide in r²SCAN+rVV10 is typically 25 to 35% too narrow, by our tests."], "structure": {"cell": {"a": 11.629, "b": 11.001, "c": 8.742, "beta": 120.1}, "sites": [["Cs", "4i", 0.2149, 0, 0.614], ["Th", "2a", 0, 0, 0], ["Br", "4i", 0.279, 0, 0.2548], ["Br", "4i", 0.4348, 0, 0.0715], ["Br", "8j", 0.0285, 0.1748, 0.7815]], "relaxed_in": "r²SCAN+rVV10", "starting_structure": "a calculated one from the Alexandria database"}, "values": {"r²SCAN_gap_without_the_coupling_eV": 2.41, "r²SCAN_gap_with_the_coupling_eV": 2.38, "valence_top_at": "zone-boundary point k = (0, 1, 0)", "conduction_bottom_at": "zone-boundary point k = (0.5, 0.5, −0.5)", "valence_spin_splitting_meV": 0, "valence_spin_splitting_coefficient_α_eV_Å": 0, "conduction_spin_splitting_meV": 0, "conduction_spin_splitting_coefficient_α_eV_Å": 0}, "ground_state": {"method": "r²SCAN+rVV10", "program": "dft", "energy_above_hull_meV_per_atom": 89, "magnetic_order": "none"}, "notes_on_the_results": {"notes": ["Without the coupling, neither edge is a threefold level that lies clear of the other bands, so no split-off energy is given."]}, "run_times": {"this_property": ["r²SCAN single point, 2 runs (11 atoms): 12 s (24 k-points) and 22 s (80 k-points) on 4 vCPUs (Intel Xeon).", "r²SCAN single point with band energies, 2 runs (11 atoms, 24 k-points): 13 s (bands at 60 k-points) and 13 s (bands at 51 k-points) on 16 vCPUs (Intel Xeon).", "r²SCAN single point with band energies (11 atoms, 24 k-points, bands at 15 k-points): 18 s on 4 vCPUs (Intel Xeon).", "r²SCAN+SOC single point with band energies (11 atoms, 24 k-points, with a search for the band edges over many further k-points): 16 s on 16 vCPUs (Intel Xeon).", "Together these used 15 vCPU-minutes."]}}